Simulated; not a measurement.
{"formula": "BaNb10SiO19", "space_group": "P6_3", "property": "band gap and magnetic moments under pressure", "method": {"name": "r²SCAN, from cells of slightly less and more volume with the shape and atoms relaxed, at 0 K", "program": "dft", "known_error": "In our tests of r²SCAN on nine mostly stiff crystals without moments, the gap's dE/d ln V was on average 1.0 eV from the measured one and its dE/dP 7 meV per GPa, though a soft crystal's error per GPa can be many times that, and those tests say nothing of a magnet's slopes."}, "notes": ["The remaining notes are on the crystal's structure and ground state.", "r²SCAN can choose the wrong magnetic order, or give one to a crystal that really has none."], "caution": "Some of these results are doubtful; see the notes after them.", "structure": {"cell": {"a": 7.772, "c": 14.521}, "sites": [["Ba", "2b", "1/3", "2/3", -0.0004], ["Nb", "2b", "1/3", "2/3", 0.2595], ["Nb", "6c", 0.0464, 0.8195, 0.4182], ["Nb", "6c", 0.1145, 0.639, 0.7528], ["Nb", "6c", 0.1368, 0.4503, 0.5917], ["Si", "2a", 0, 0, 0.2012], ["O", "2a", 0, 0, 0.3148], ["O", "6c", 0.0503, 0.7923, 0.9927], ["O", "6c", 0.079, 0.8508, 0.6716], ["O", "6c", 0.0953, 0.6427, 0.5101], ["O", "6c", 0.1001, 0.592, 0.1721], ["O", "6c", 0.1338, 0.4355, 0.839], ["O", "6c", 0.1587, 0.4245, 0.3292]], "relaxed_in": "r²SCAN", "starting_structure": "a calculated one from the Materials Project"}, "values": {"gap_slope_with_pressure_meV_per_GPa": null, "gap_slope_with_log_volume_eV": null, "least_direct_gap_slope_with_log_volume_eV": 2.11, "log_moment_slope_with_log_volume": 0.62, "hydrostatic_bulk_modulus_GPa": 180}, "ground_state": {"method": "r²SCAN", "program": "dft", "energy_above_hull_meV_per_atom": 0, "band_gap_eV": 0.59, "magnetic_order": "antiferromagnetic"}, "notes_on_the_results": {"notes": ["With 2% less and more volume (steps of 0.02 in ln V), and the shape and atoms relaxed, in the same magnetic order, the pressure changes by +3.75 and −3.45 GPa, which is a bulk modulus of 180 GPa. Each 1% of volume changes a by 0.30% and c by 0.41%.", "The r²SCAN gap changes by −51 meV when squeezed and by +40 meV when stretched. Those make no single slope, as the bottom of the conduction bands moves to another k-point when squeezed. The squeezed side alone gives a dE/d ln V of 2.54 eV and the stretched side 2.00, and neither counts as a result.", "The least direct gap changes by −42 meV when squeezed and by +42 meV when stretched, so its dE/d ln V is 2.11 eV and its dE/dP is −11.7 meV per GPa.", "The integral of the spin density's size, which is 0.06 μB per atom, changes by −1.33% when squeezed and by +1.17% when stretched, so d ln m/d ln V is 0.62.", "The remaining notes are on the crystal's structure and ground state.", "Where a spin is spread over several atoms, as here, the gap in r²SCAN was typically about half of HSE06's in our tests."]}, "run_times": {"this_property": ["r²SCAN relaxation in a fixed cell, 7 runs (124 atoms, 36 k-points, spin-polarised): from 9.0 min (4 steps) to 18 min (7 steps) on 16 vCPUs (AMD EPYC), summing to 84 min.", "r²SCAN single point with band energies, 3 runs (124 atoms, 36 k-points, spin-polarised): from 5.0 min to 5.2 min (both of those: bands at 21 k-points) on 16 vCPUs (AMD EPYC), summing to 15 min.", "Together these used 26 vCPU-hours."]}}